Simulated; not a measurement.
{"formula": "TaNiAl", "space_group": "Imma", "property": "magnetic moments under pressure", "method": {"name": "r²SCAN, from cells of slightly less and more volume with the shape and atoms relaxed, at 0 K", "program": "dft", "known_error": "In our tests of r²SCAN on three strongly magnetic metals, the net moment's fall with pressure was within 12% of the measured one in two of them, but three times too small in YFe₂, and in 29 crystals whose d ln m/d ln V was 1 or more, another meta-GGA found no magnetic order in half, and typically differed by a factor of two in the rest."}, "notes": ["The values leave out spin–orbit coupling."], "caution": "Some of these results are doubtful; see the notes after them.", "structure": {"cell": {"a": 4.861, "b": 4.995, "c": 6.832}, "sites": [["Ta", "4e", 0, 0.25, 0.6254], ["Ni", "4c", 0.25, 0.25, 0.25], ["Al", "4a", 0, 0, 0]], "relaxed_in": "r²SCAN", "starting_structure": "a calculated one from the Alexandria database"}, "values": {"log_moment_slope_with_log_volume": 4.39, "hydrostatic_bulk_modulus_GPa": 202}, "ground_state": {"method": "r²SCAN", "program": "dft", "energy_above_hull_meV_per_atom": 0, "magnetic_order": "ferromagnetic", "kind_of_order_is_decided_in_this_method": false}, "notes_on_the_results": {"notes": ["With 2% less and more volume (steps of 0.02 in ln V), and the shape and atoms relaxed, in the same magnetic order, the pressure changes by +4.21 and −3.86 GPa, which is a bulk modulus of 202 GPa. Each 1% of volume changes a by 0.33%, b by 0.36% and c by 0.31%.", "The integral of the spin density's size, which is 0.14 μB per atom, changes by −8.08% when squeezed and by +9.50% when stretched, so d ln m/d ln V is 4.39. The net moment changes by −0.024 and +0.029 μB per formula unit.", "Its elastic constants didn't settle whether the structure is mechanically stable, and these results are for it with its symmetry kept.", "The remaining notes are on the crystal's structure and ground state.", "The magnetic order is undecided, since the lowest states are too close to rank with confidence. DFT often gives a metal weak moments that the real one lacks, so this one's may not be real."]}, "run_times": {"this_property": ["r²SCAN relaxation in a fixed cell, 8 runs (6 atoms, 10×10×10 k-mesh, spin-polarised): from 10 s to 21 s (both of those: 3 steps) on 16 vCPUs (AMD EPYC), summing to 2.1 min."]}}